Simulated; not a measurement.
{"formula": "Y6MgSn2S14", "space_group": "P3", "property": "relaxed structure and formation energy", "method": {"name": "r²SCAN", "program": "dft", "known_error": "On compounds other than oxides and halides in our tests, it missed measured formation enthalpies by 0.06 eV per atom and volumes by 1.6% on average. Its competing phases and elements may have used any of our builds. Put on one zero, their energies agreed within 0.13 meV per atom in nine of ten, but about one magnetic run in fifty ended in another state."}, "notes": ["The values with spin–orbit coupling rest on a further run, with no atom moved. All the others leave it out.", "The hull is built from a list of measured and predicted phases of these elements, in the same method. Most of those were relaxed by a learned potential and then loosely by DFT, which in a few left the potential's cell as it was.", "In our tests the cohesive energies of 22 transition metals missed by 0.4 eV per atom on average, and a compound carries its elements' errors in proportion.", "A label such as Y1 counts that element's sites, in the structure's order.", "Our list of phases has no other structure of this formula, so none was compared.", "The gap in r²SCAN is typically 20 to 30% too narrow, by our tests."], "caution": "Some of these results are doubtful; see the notes after them.", "values": {"formation_energy_eV_per_atom": -1.814, "energy_above_hull_meV_per_atom": 31, "cohesive_energy_eV_per_atom": 5.05, "band_gap_eV": 2.26, "gap_is_direct": true, "least_direct_gap_eV": 2.26, "density_g_per_cm3": 4.06, "volume_Å3_per_atom": 22.11, "magnetic_order": "none", "formation_energy_with_spin_orbit_eV_per_atom": -1.813, "band_gap_with_spin_orbit_eV": 2.25, "least_direct_gap_with_spin_orbit_eV": 2.25, "dimensions_of_bonding": 3, "is_polar": true, "nearest_neighbours_Å": {"Sn–S": 2.37, "Mg–S": 2.54, "Y–S": 2.71}, "neighbours": {"Y1 and Y2": "7 S at 2.71 to 3.15 Å [more S from 3.74 Å]", "Mg": "6 S (3 at 2.54 and 3 at 2.63 Å) [MgS₆ octahedron]", "Sn1 and Sn2": "4 S at 2.37 to 2.40 Å [SnS₄ tetrahedron, angles 100 to 118°]", "S1, S2 and S6": "1 Sn at 2.37 to 2.40 Å and 3 Y at 2.80 to 3.10 Å", "S3 and S5": "1 Mg at 2.54 to 2.63 Å and 3 Y at 2.71 to 2.81 Å", "S4": "1 Sn at 2.40 Å and 3 Y (1 at 2.88, 1 at 2.90 and 1 at 3.15 Å)"}, "shortest_distances_of_other_pairs_Å": {"Y–Mg": 3.27, "Y–Sn": 3.74}, "lowest_mixture_of_other_formulas": [{"formula": "Y2S3", "space_group": "Ia-3", "share_of_atoms": 0.652, "formation_energy_eV_per_atom": -2.408, "structure_is_by_analogy": true}, {"formula": "SnS2", "space_group": "P-3m1", "share_of_atoms": 0.261, "formation_energy_eV_per_atom": -0.492, "structure_is_from": "the Materials Project"}, {"formula": "MgS", "space_group": "Fm-3m", "share_of_atoms": 0.087, "formation_energy_eV_per_atom": -1.677, "structure_is_from": "the Materials Project"}], "energy_above_that_mixture_meV_per_atom": 31}, "structure": {"cell": {"a": 9.714, "c": 6.223}, "sites": [["Y", "3d", 0.1532, 0.3578, 0], ["Y", "3d", 0.3642, 0.2116, 0.5122], ["Mg", "1a", 0, 0, 0.3326], ["Sn", "1b", "1/3", "2/3", 0.4379], ["Sn", "1c", "2/3", "1/3", 0.9498], ["S", "1b", "1/3", "2/3", 0.8203], ["S", "1c", "2/3", "1/3", 0.3303], ["S", "3d", 0.1104, 0.2507, 0.583], ["S", "3d", 0.0822, 0.5603, 0.2584], ["S", "3d", 0.2504, 0.1381, 0.105], ["S", "3d", 0.5193, 0.0821, 0.7695]], "relaxed_in": "r²SCAN", "before_relaxation": {"source": "a guess, made by putting other elements into a known structure and scaling its cell", "space_group": "P3", "cell": {"a": 10.058, "c": 5.747}, "sites": [["Y", "3d", 0.1253, 0.3558, 0], ["Y", "3d", 0.3566, 0.2307, 0.5024], ["Mg", "1a", 0, 0, 0.2683], ["Sn", "1b", "1/3", "2/3", 0.4176], ["Sn", "1c", "2/3", "1/3", 0.9215], ["S", "1b", "1/3", "2/3", 0.8024], ["S", "1c", "2/3", "1/3", 0.3056], ["S", "3d", 0.0888, 0.2511, 0.5122], ["S", "3d", 0.1004, 0.5845, 0.2543], ["S", "3d", 0.2517, 0.16, 0.0315], ["S", "3d", 0.5159, 0.1004, 0.7574]]}}, "notes_on_the_results": {"notes": ["DFT reaches this structure both by itself and after a learned potential has taken the relaxation's first steps. No distortion of lower symmetry was looked for, except any that an order of spins or orbitals brings, so the crystal may be unstable against one.", "The crystal's relaxation moved far from the starting structure.", "Through its 7 S, Y1 shares edges with 4 Y, 1 Mg and 1 Sn, and corners with 6 Y, 1 Mg and 2 Sn. Through its 7 S, Y2 shares a face with 1 Mg, edges with 4 Y and 1 Sn, and corners with 6 Y and 2 Sn. Through its 6 S, Mg shares faces with 3 Y, edges with 3 Y, and corners with 3 Y. Through its 4 S, each Sn shares edges with 3 Y, and corners with 6 Y.", "The formation energy is relative to hcp Y (ferromagnetic in r²SCAN, unlike the real metal; the moments lower that metal by about 40 meV per Y atom), hcp Mg, grey Sn and orthorhombic S₈.", "The Y₂S₃ in the mixture lies 9 meV per atom below a measured form, which is in space group P2_1/m (COD 4030479).", "No moments survive from a start with parallel spins.", "The band gap is direct, at a point near k = (0, 0, 0.33). Here k is in the reciprocal axes of the conventional cell."]}, "run_times": {"relaxation_and_ground_state": ["The learned potential PET-MAD, first guess at the structure, which DFT may not use (23 atoms): 11 s on 4 vCPUs (AMD EPYC).", "r²SCAN single point, 3 runs (23 atoms): from 14 s (16 k-points) to 28 s (24 k-points, spin-polarised) on 4 vCPUs (AMD EPYC), summing to 69 s.", "r²SCAN single point (23 atoms, 96 k-points): 11 s on 16 vCPUs (AMD EPYC).", "r²SCAN relaxation, 3 runs (23 atoms): from 8 s (16 k-points, 2 steps) to 12 s (16 k-points, 6 steps) on 16 vCPUs (AMD EPYC), summing to 32 s.", "r²SCAN single point with band energies, 3 runs (23 atoms, 24 k-points): from 10 s (bands at 15 k-points) to 26 s (bands at 59 k-points) on 16 vCPUs (AMD EPYC), summing to 51 s.", "r²SCAN+SOC single point with band energies (23 atoms, 16 k-points, bands at 12 k-points): 18 s on 16 vCPUs (AMD EPYC).", "Together these used 35 vCPU-minutes."]}}